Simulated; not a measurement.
{"formula": "SbTeI", "space_group": "C2/m", "property": "the gap in a hybrid whose exact exchange follows the crystal's screening at every distance", "method": {"name": "a range-separated dielectric-dependent hybrid, starting from the crystal as relaxed in r²SCAN+rVV10", "program": "dft", "run_in": "DD-RSH-CAM with spin–orbit coupling", "in_general": "DD-RSH-CAM (Chen et al., 2018, Phys. Rev. Materials 2, 073803) has full exact exchange at short range, and at long range a share 1/ε∞, by r²SCAN. Elements beyond Ni bring spin–orbit coupling, except beside some lanthanides. Zero-point motion is omitted. On 37 semiconductors without O or Cu, at measured cells, its mean error was 0.16 eV, and plain HSE06's 0.22. Many oxides' gaps are 0.5 to 1 eV too wide. The DFT code gives the permittivity, the screening and the levels. Our own scripts fit the range, and find the band edges, taking levels between the k-mesh's points from a like hybrid of shorter range.", "caveats": ["It is sometimes given in P-1, a subgroup of this structure's C2/m."]}, "caution": "Some of these results are doubtful; see the notes after them.", "structure": {"cell": {"a": 13.865, "b": 4.25, "c": 9.355, "beta": 129.02}, "sites": [["Sb", "4i", 0.1322, 0, 0.2553], ["Te", "4i", 0.1761, 0, 0.5955], ["I", "4i", 0.4193, 0, 0.1359]], "relaxed_in": "r²SCAN+rVV10", "starting_structure": "a measured one from the Crystallography Open Database"}, "values": {"band_gap_by_DD-RSH-CAM_in_eV": 1.11, "excess_of_the_least_direct_gap_over_the_band_gap_by_DD-RSH-CAM_in_eV": 0.36, "electronic_permittivity_by_r²SCAN": 10.86, "inverse_range_of_the_screening_in_Å⁻¹": 1.16}, "notes_on_the_results": {"notes": ["The DFT code calculated the crystal as relaxed in r²SCAN+rVV10, with no atom moved, and made its orbitals self-consistent in the dielectric-dependent hybrid DD-RSH-CAM. Here its share of exact exchange falls from 100% at short range to 9.2% at long range, and the rest is PBE's. The share is half way down when two electrons are 0.41 Å apart.", "The share at long range is the inverse of the electronic permittivity, which by perturbation theory in r²SCAN is 10.9, the mean of the principal values 7.4, 11.0 and 14.2. One share is a rough description of screening that differs so much by direction.", "The inverse range, μ = 1.16 Å⁻¹, is fitted to the screening, as calculated at 912 wavevectors in the random-phase approximation on r²SCAN's bands.", "Band gap in DD-RSH-CAM, with spin–orbit coupling: 1.11 eV, indirect, from a point near k = (0.01, 0.12, −0.01) to a point near k = (0.27, 0, 0.38). The least direct gap is 1.47 eV, at a point near k = (0.34, 0, 0.35). Without the coupling the band gap is 1.23 eV. The change that the coupling makes was found on a coarser k-mesh. Here k is in the reciprocal axes of the conventional cell."]}, "run_times": {"this_calculation": ["r²SCAN DFPT permittivity and Born charges with their ground state (6 atoms, 120 k-points, 320-point k-mesh for the field's response in a reduced basis): 2.1 min on 16 vCPUs (AMD EPYC).", "RPA@r²SCAN dielectric matrix at one q-point with its ground state (6 atoms, 3 k-points, 893 empty bands, 150 eV screening cutoff): 9 s on 16 vCPUs (AMD EPYC).", "DD-RSH-CAM single point, 2 runs (6 atoms): 62 s (45 k-points) and 73 s (81 k-points) on 16 vCPUs (Intel Xeon).", "DD-RSH-CAM's screened stand-in single point with band energies, 2 runs (6 atoms, bands at 7 k-points): 1.8 min (81 k-points) and 2.3 min (45 k-points) on 16 vCPUs (Intel Xeon).", "r²SCAN+SOC single point with band energies (6 atoms, 60 k-points, with a search for the band edges over many further k-points): 1.7 min on 16 vCPUs (AMD EPYC).", "DD-RSH-CAM+SOC single point (6 atoms, 45 k-points): 4.7 min on 16 vCPUs (AMD EPYC).", "DD-RSH-CAM's screened stand-in+SOC single point with band energies (6 atoms, 45 k-points, bands at 4 k-points): 6.1 min on 16 vCPUs (AMD EPYC).", "Together these used 5.6 vCPU-hours."]}}